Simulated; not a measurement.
{"formula": "BaV2O5(SeO3)", "space_group": "Pnma", "property": "the band gap in LAK, TASK, mTASK or HLE17, semilocal stand-ins for a hybrid", "method": {"name": "a meta-GGA made for gaps, starting from the crystal as relaxed in r²SCAN", "program": "VASP 6.6.1", "settings": {"functional": "TASK"}, "run_in": "TASK", "in_general": "Each meta-GGA is self-consistent on the ground state's structure and magnetic order, without spin–orbit coupling. Against measured gaps, our mean signed errors for s–p semiconductors and for insulators over 4.5 eV were: TASK +0.1 and −0.5 eV, mTASK +0.4 and +0.5, LAK −0.2 and −2.4, HLE17 −0.3 and −1.7, and r²SCAN −0.6 and −2.5. All were low for oxides with empty d shells, and TASK averaged −0.7 in oxides and fluorides. VASP gives the levels, and our own scripts find the band edges. Any check in GPAW calls Libxc through a wrapper of our own for LAK and HLE17, and makes some of its PAW files afresh."}, "structure": {"cell": {"a": 14.051, "b": 5.366, "c": 9.02}, "sites": [["Ba", "4c", 0.0784, 0.25, 0.199], ["V", "4c", 0.2868, 0.25, 0.4404], ["V", "4c", 0.3391, 0.25, 0.0313], ["Se", "4c", 0.1021, 0.25, 0.7798], ["O", "4c", 0.2754, 0.25, 0.1878], ["O", "4c", 0.3043, 0.25, 0.614], ["O", "4c", 0.451, 0.25, 0.079], ["O", "4c", 0.4851, 0.25, 0.7373], ["O", "8d", 0.112, 0.0041, 0.9061], ["O", "8d", 0.1932, 0.0133, 0.4226]], "relaxed_in": "r²SCAN", "starting_structure": "a measured one from the Crystallography Open Database"}, "values": {"band_gap_in_TASK_in_eV": 2.41, "excess_of_the_least_direct_gap_over_the_band_gap_in_TASK_in_eV": 0.07}, "notes_on_the_results": {"notes": ["Band gap in TASK, by VASP, on the structure that r²SCAN gave: 2.41 eV, indirect, from the zone-boundary point k = (0, 0.5, 0.5) to Γ. The least direct gap is 2.49 eV, at Γ. Here k is in the reciprocal axes of the conventional cell.", "Band gap in r²SCAN itself, by our DFT code in the ground state: 2.13 eV, indirect, from the zone-boundary point k = (0, 0.5, 0.5) to Γ."]}, "run_times": {"this_calculation": ["VASP, TASK ground state and band-edge search (48 atoms, 16 k-points): 64 min on 16 vCPUs (AMD EPYC)."]}}